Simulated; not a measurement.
{"title": "Co-reactant's ligand exchange, on α-cristobalite SiO₂(101) with 4.9 single silanols per nm²: first GaMe₃ binds at O–H and loses Me as CH₄; and in this step Me₂NNH₂ replaces the grafted group's Me with NHNMe₂, releasing CH₄", "sort": "co-reactant's ligand exchange", "process": "Steps of this sort occur in a co-reactant's half-cycle of atomic layer deposition. These molecules and this surface are one of many combinations that were calculated for comparison, and need not be a working process.", "equation": "O–GaMe₂* + Me₂NNH₂ → O–GaMe(NHNMe₂)* + CH₄", "notation": "A star marks what is bound to the surface. The atoms before a grafted atom count the surface's hydrogens that its ligands have taken, and it may be bonded to more. Me is methyl.", "surface": "α-cristobalite SiO₂(101) with 4.9 single silanols per nm², carrying the product of O–H* + GaMe₃ → O–GaMe₂* + CH₄. Its Ga atom is bonded to one O and one OH of the face's own", "molecules": ["GaMe₃, trimethylgallium (TMGa)", "Me₂NNH₂, 1,1-dimethylhydrazine", "CH₄, methane"], "series": [{"series": "on α-cristobalite SiO₂(101) with 4.9 single silanols per nm²: first MMe₃ binds at O–H and loses Me as CH₄; and in this step Me₂NNH₂ replaces the grafted group's Me with NHNMe₂, releasing CH₄", "what_changes": "the central atom M", "here": "Ga"}, {"series": "on α-cristobalite SiO₂(101) with 4.9 single silanols per nm²: first GaMe₃ binds at O–H and loses Me as CH₄; and in this step HY replaces the grafted group's Me with Y, releasing CH₄", "what_changes": "the molecule HY", "here": "Me₂NNH₂"}], "method": {"slab": "The slab was cut from the bulk crystal, with two sheets of tetrahedra. Its lowest layers are held at the bulk's places, and their cut bonds are capped with H. Its top was annealed with the learned potential PET-MAD-S 1.6, and r²SCAN+rVV10 then chose among several forms. The cell has r²SCAN+rVV10's own lattice constants. For this record DFT relaxed all but the 40 held atoms of the slab's 120 (GaSi₃₂C₂H₂₁O₆₄), in a periodic cell of 12.86 by 12.86 Å at 99° (1.63 nm²) that is 25 Å high. Any DFT that went into making the slab beforehand, as for its lattice constants, was done in our DFT code, another plane-wave PAW code.", "dft": "Plane-wave PAW DFT in VASP 6.6.1, with a cutoff of 500 eV, the Γ point alone, Gaussian smearing of 0.01 eV and a dipole correction. Each gas is one molecule in a box, at the same cutoff. The PAW datasets are VASP's C_GW_new, Ga_d, H_GW, N_GW_new, O_GW_new and Si, whose projectors are applied in real space on slabs. Structures were converged on r²SCAN+rVV10's own forces, to 0.03 eV/Å unless a doubt says otherwise, by our optimiser, in which a learned potential only chooses the next point. Each energy is then a single point from a fresh start, with its total moment held at a whole number. Where a closed shell on a slab had orbitals that polarise easily, or a narrow gap, a start with opposed moments was tried too, and a triplet if that won, if the gap was narrow or, in r²SCAN+rVV10, if one atom had filled and empty levels close together. A molecule with a small gap was tried at other total moments. Other methods began from r²SCAN+rVV10's moments, and on a slab kept an open shell's total. The lowest state is given, and that search can miss a lower one. The values in HSE06-D3(BJ), rev-vdW-DF2 and RPBE are such single points on r²SCAN+rVV10's structures, and not those methods' own minima or saddles. RPBE has no dispersion term, so can put a state that dispersion binds, as it does a large adsorbed molecule, far too high. Short launches in RPBE start each run, seed its spins, and print the charges of r²SCAN+rVV10's orbitals, which they then hold still. Their energies and forces, of which VASP can warn, aren't used.", "search": "Paths were searched with the potential PET-MAD (PET-MAD-S 1.6, learned from r²SCAN without spin), with D3(BJ) added. From 6 choices of reacting atoms it relaxed 224 poses with the bonds half made, tried to climb from 32 of them to saddles, and drove the bonds from 20 other starts, and found 37 paths, repeats included. The choices were of these sorts: at the grafted Ga, with the molecule's hydrogen going straight to the Me; at the grafted Ga, with the molecule's proton passed on by an OH bonded to one Si; at the grafted Ga, with the molecule's proton passed on by an OH bonded to one Ga and one Si. A second learned potential made 183 further searches for saddles and relaxed 200 poses of the adsorbed gas. 10 of the lowest paths were then tried in DFT. The record gives one that runs downhill from the gas if there is one, and otherwise the lowest, preferring those without side reactions. Each saddle has a negative curvature in DFT, and was followed down on both sides. A lower path, or another reaction altogether, may exist. Any barrier between the gas and the path's start wasn't searched for in DFT.", "clusters": "A value “on a cluster” is the slab's in HSE06-D3(BJ), plus the named method's less HSE06-D3(BJ)'s on C4H23GaN2O3Si2, which is cut from each structure around the reacting atoms, with H on its 7 cut bonds. A gas is its own cluster. Those runs are PySCF's, all-electron and scalar-relativistic (X2C), with density fitting and no counterpoise correction. The functionals are in x2c-TZVPPall with added diffuse functions, and the VV10 and rVV10 terms are evaluated on densities that were converged without them. Whatever the cluster leaves out, such as most of a molecule's binding by dispersion, stays the hybrid's. As a test of the cut, the change from r²SCAN+rVV10 to HSE06-D3(BJ) in the barrier differs by 0.00 eV between cluster and slab, or 0% of that value. In six other cases, ωB97M-V's values on a cluster lay a mean 0.07 eV (6%) from its values on the whole slab in our DFT code, mostly binding more, and 0.19 eV (25%) for one adsorption.", "zero_point_terms": "They are harmonic, from the vibrations of 19 atoms at and around the reacting bonds, with all the others held. Each is for r²SCAN+rVV10's own states, and needn't suit a method whose value is between others. None is given for a value whose free molecule isn't wholly among those atoms. DFT's are from central differences of 0.03 Å, which soften the turning of an X–H, so that a free H₂'s or HF's reads up to about 200i cm⁻¹. "}, "known_errors": ["This sort of step missed our check against measurements. Against 4 measured apparent activation energies, of silanes with silica's OH and of water with Al–CH₃, with zero-point terms added, r²SCAN+rVV10 was off by 0.27 eV on average (31% of their mean size), and too low in 2. On the same structures the error was 0.26 eV (30%) in HSE06-D3(BJ), 0.28 eV (33%) in rev-vdW-DF2, 0.48 eV (56%) in RPBE. Of 5 differences over 0.3 eV between those cases, r²SCAN+rVV10 had the right sign in 3, and was off by 0.45 eV (55%) on average. One reference was measured in supercritical CO₂, and one is our slope through two measured rates. No barrier of a metal precursor, or on a nitride, was checked. As a rough test of energies, one molecule's ligand exchanges in r²SCAN+rVV10 released this share of a whole cycle's measured heat, which includes the film's condensation: 72% for Al₂O₃. These checks, and any counts of repeated searches, are from calculations in our DFT code, another code. On our DFT code's structures for 81 cases, VASP's barriers and energies differed from that code's by a mean 0.016 eV in r²SCAN+rVV10 (1.4% of their mean size), by 0.009 eV or less in HSE06-D3(BJ) and RPBE (under 1%), and by 0.031 eV in rev-vdW-DF2 (3%). In the 38 quickest of 64 cases that were repeated whole, r²SCAN+rVV10's values differed by a median 0.013 eV (1%). But three of those searches ended with another path or site, and had values up to fourfold, or 1.5 eV, apart.", "In 97 random steps of this kind, searched with one potential, a second search with twice the tries found a path more than 0.1 eV lower, or one with no barrier, in 16, where barriers averaged 0.9 eV. Three slower ones hadn't ended, and neither search can find a mechanism that wasn't among its routes.", "In our DFT code, a finer k-mesh moved barriers and reaction energies by under 0.01 eV on average (under 1%), and by 0.17 eV at most.", "Energies are electronic ones, extrapolated to no smearing, with no zero-point, thermal or entropy terms and no spin–orbit coupling. They hold for this slab and coverage, and the slab's size wasn't varied for this case."], "reacting_bonds": {"site_and_mechanism": "at the grafted Ga, with the molecule's proton passed on by an OH bonded to one Si", "bonds_to_form": ["Ga112–N124", "H131–O105", "H109–C117"], "bonds_to_break": ["N124–H131", "O105–H109", "Ga112–C117"]}, "outcome": "One saddle was found on the path.", "values": [{"quantity": "barrier", "definition": "The energy of the saddle less that of the path's start.", "eV": {"r²SCAN+rVV10": 1.21, "HSE06-D3(BJ)": 1.3, "rev-vdW-DF2": 1.19, "RPBE": 1.33, "ωB97M-V on a cluster": 1.46}, "agreement": "The slab's 3 methods with dispersion span 0.11 eV, or 9% of r²SCAN+rVV10's value.", "zero_point_term_to_add_eV": {"r²SCAN+rVV10": -0.13}}, {"quantity": "saddle's energy from the gas", "definition": "The energy of the saddle less that of the reactants apart. It's negative where the saddle lies below the gas's level.", "eV": {"r²SCAN+rVV10": -0.08, "HSE06-D3(BJ)": -0.01, "rev-vdW-DF2": -0.03, "RPBE": 0.78, "ωB97M-V on a cluster": 0.19}, "agreement": "The slab's 3 methods with dispersion agree on the sign, and span 0.07 eV. RPBE, without dispersion, has the opposite sign to r²SCAN+rVV10. ωB97M-V on a cluster has the opposite sign to r²SCAN+rVV10."}, {"quantity": "reverse barrier", "definition": "The energy of the saddle less that of the path's end.", "eV": {"r²SCAN+rVV10": 0.76, "HSE06-D3(BJ)": 0.82, "rev-vdW-DF2": 0.77, "RPBE": 1.02, "ωB97M-V on a cluster": 0.97}, "agreement": "The slab's 3 methods with dispersion span 0.06 eV, or 8% of r²SCAN+rVV10's value.", "zero_point_term_to_add_eV": {"r²SCAN+rVV10": -0.06}}, {"quantity": "adsorption energy", "definition": "The energy of the path's start less that of the reactants apart. It's negative where the gas binds. The value includes a change of the surface's own, in which O104–Ga112 parted. Only places near the reacting sites were searched.", "eV": {"r²SCAN+rVV10": -1.29, "HSE06-D3(BJ)": -1.31, "rev-vdW-DF2": -1.22, "RPBE": -0.55, "ωB97M-V on a cluster": -1.27}, "agreement": "The slab's 3 methods with dispersion agree on the sign, and span 0.09 eV, or 7% of r²SCAN+rVV10's value. RPBE, without dispersion, has the same sign as r²SCAN+rVV10."}, {"quantity": "reaction energy", "definition": "The energy of the products apart less that of the reactants apart. It's negative where the step releases energy. The surface after was relaxed from this path's end, and may not be in its lowest form.", "eV": {"r²SCAN+rVV10": -0.62, "HSE06-D3(BJ)": -0.66, "rev-vdW-DF2": -0.65, "RPBE": -0.45, "ωB97M-V on a cluster": -0.57}, "agreement": "The slab's 3 methods with dispersion agree on the sign, and span 0.04 eV, or 6% of r²SCAN+rVV10's value. RPBE, without dispersion, has the same sign as r²SCAN+rVV10."}, {"quantity": "reaction energy to the lowest product found", "definition": "The same equation's energy, to the lowest product of a separate search over sites and conformers, which a learned potential proposed and DFT relaxed. No path to that product was calculated. This case's series take this value. Its route or site, before it relaxed: at the grafted Ga, with the molecule's proton passed on by an OH bonded to one Si. In it O105 is bonded to H131 and Si82; Ga112 is bonded to O98, N124, C113 and O104; N124 is bonded to H132, N122 and Ga112; H131 is bonded to O105. It's the lower of the two in r²SCAN+rVV10, but in RPBE the product of the plain reaction energy lies lower.", "eV": {"r²SCAN+rVV10": -0.99, "HSE06-D3(BJ)": -0.84, "rev-vdW-DF2": -0.92, "RPBE": -0.03}, "agreement": "The slab's 3 methods with dispersion agree on the sign, and span 0.15 eV, or 15% of r²SCAN+rVV10's value."}, {"quantity": "reaction energy before anything leaves", "definition": "The energy of the path's end less that of the reactants apart.", "eV": {"r²SCAN+rVV10": -0.83, "HSE06-D3(BJ)": -0.83, "rev-vdW-DF2": -0.79, "RPBE": -0.24, "ωB97M-V on a cluster": -0.77}, "agreement": "The slab's 3 methods with dispersion agree on the sign, and span 0.04 eV, or 5% of r²SCAN+rVV10's value. RPBE, without dispersion, has the same sign as r²SCAN+rVV10."}, {"quantity": "desorption energy of what leaves", "definition": "The energy of the products apart less that of the path's end. It includes the surface's relaxation afterwards, and no barrier to it was searched for.", "eV": {"r²SCAN+rVV10": 0.22, "HSE06-D3(BJ)": 0.17, "rev-vdW-DF2": 0.14, "RPBE": -0.22, "ωB97M-V on a cluster": 0.21}, "agreement": "The slab's 3 methods with dispersion agree on the sign, and span 0.08 eV, or 36% of r²SCAN+rVV10's value. RPBE, without dispersion, has the opposite sign to r²SCAN+rVV10.", "zero_point_term_to_add_eV": {"r²SCAN+rVV10": -0.05}}], "rate_constants": {"about": "log₁₀ of rates in s⁻¹ over one saddle at one site, by harmonic transition-state theory. Each takes its method's energies, and r²SCAN+rVV10's quantum vibrations of the atoms that the zero-point terms cover, with those under 50 cm⁻¹ raised to that. The spread is that of the methods with dispersion. It isn't the whole error, since tunnelling, other paths, anharmonic motion and the other atoms' entropy are left out. None is given where a barrier is too low for the theory, or from a molecule that the method binds by under 3kT. They haven't been checked against measurements, and aren't rates of growth or etching.", "tables": [{"of": "From the path's start over the saddle. The molecule can desorb instead, so this doesn't rank gases by how readily they react.", "rates": [{"celsius": 100, "log10_per_second": {"r²SCAN+rVV10": -2.9, "HSE06-D3(BJ)": -4.0, "rev-vdW-DF2": -2.6, "RPBE": -4.5, "ωB97M-V on a cluster": -6.2}, "spread_in_decades": 3.6}, {"celsius": 200, "log10_per_second": {"r²SCAN+rVV10": 0.2, "HSE06-D3(BJ)": -0.7, "rev-vdW-DF2": 0.4, "RPBE": -1.1, "ωB97M-V on a cluster": -2.4}, "spread_in_decades": 2.8}, {"celsius": 300, "log10_per_second": {"r²SCAN+rVV10": 2.2, "HSE06-D3(BJ)": 1.5, "rev-vdW-DF2": 2.4, "RPBE": 1.1, "ωB97M-V on a cluster": 0.0}, "spread_in_decades": 2.4}, {"celsius": 400, "log10_per_second": {"r²SCAN+rVV10": 3.6, "HSE06-D3(BJ)": 3.0, "rev-vdW-DF2": 3.7, "RPBE": 2.7, "ωB97M-V on a cluster": 1.7}, "spread_in_decades": 2.0}]}, {"of": "Backwards from the path's end over the saddle. The molecule can desorb instead, so this doesn't rank gases by how readily they react.", "rates": [{"celsius": 100, "log10_per_second": {"r²SCAN+rVV10": 1.2, "HSE06-D3(BJ)": 0.4, "rev-vdW-DF2": null, "RPBE": null, "ωB97M-V on a cluster": -1.6}}, {"celsius": 200, "log10_per_second": {"r²SCAN+rVV10": 3.0, "HSE06-D3(BJ)": null, "rev-vdW-DF2": null, "RPBE": null, "ωB97M-V on a cluster": 0.8}}, {"celsius": 300, "log10_per_second": {"r²SCAN+rVV10": 4.2, "HSE06-D3(BJ)": null, "rev-vdW-DF2": null, "RPBE": null, "ωB97M-V on a cluster": 2.4}}]}]}, "notes": ["HSE06-D3(BJ)'s exact exchange is on VASP's coarser grid (PRECFOCK = Fast). "], "states": {"about": "All of these are r²SCAN+rVV10's, unless a key names another method. An atom's number is its place in the cell, and a bonded neighbour is any atom within about 1.3 times the sum of the covalent radii, which at a saddle can be a mere contact. Energies count from the surface before the step, with any arriving gas far away. An imaginary wavenumber is from DFT's curvature along a direction that the optimiser's model gave, so its size is roughly a lower limit. Stiff vibrations are the harmonic ones above 1300 cm⁻¹, of the atoms around the reacting bonds alone. A slab's gap and edges are those of the whole thin slab at its k-points, surface states and underside included, so they aren't the material's own. Where a molecule has no bound empty level, its LUMO is a state of its box. The dipole is the whole cell's, and is positive where its positive end is on top. Bader's charges are from VASP's smooth valence density, in basins that critic2 found, and in tests lay up to 0.23 e from those of our DFT code (about 6% of Si's, and 10% of H's). ", "in_order": [{"state": "the surface before the step", "is": "a minimum", "lengths_Å": {"H109–C117": 2.67, "O105–H109": 0.97, "Ga112–C117": 1.95}, "bonded_neighbours_Å": {"O105": "H109 0.97, Si82 1.63", "H109": "O105 0.97", "Ga112": "O98 1.88, O104 2.24, C113 1.95, C117 1.95", "C117": "H118 1.09, H120 1.09, H119 1.09, Ga112 1.95"}, "bader_charges_e": {"O105": -1.49, "H109": 0.69, "Ga112": 1.48, "C117": -0.31}, "gap_eV": {"r²SCAN+rVV10": 5.27, "HSE06-D3(BJ)": 6.05}, "band_edges_from_the_vacuum_eV": {"r²SCAN+rVV10": {"highest_filled": -6.75, "lowest_empty": -1.49}, "HSE06-D3(BJ)": {"highest_filled": -7.37, "lowest_empty": -1.32}}, "dipole_e_Å": 0.03}, {"state": "the arriving gas", "is": "a molecule of C₂H₈N₂", "lengths_Å": {"N124–H131": 1.03}, "stiff_vibrations_per_cm": [1322, 1647, 3287, 3500], "bonded_neighbours_Å": {"N124": "H132 1.01, H131 1.03, N122 1.43", "H131": "N124 1.03"}, "bader_charges_e": {"N124": -0.8, "H131": 0.36}, "homo_lumo_gap_eV": {"r²SCAN+rVV10": 5.07, "HSE06-D3(BJ)": 5.54}}, {"state": "the path's start", "is": "a minimum", "energy_eV": -1.29, "lengths_Å": {"Ga112–N124": 2.12, "H131–O105": 1.95, "H109–C117": 3.7, "N124–H131": 1.03, "O105–H109": 0.96, "Ga112–C117": 1.96}, "bonded_neighbours_Å": {"O105": "H109 0.96, Si82 1.64", "H109": "O105 0.96", "Ga112": "O98 1.89, C113 1.96, C117 1.96, N124 2.12", "C117": "H118 1.09, H119 1.09, H120 1.09, Ga112 1.96", "N124": "H132 1.03, H131 1.03, N122 1.46, Ga112 2.12", "H131": "N124 1.03"}, "bader_charges_e": {"O105": -1.46, "H109": 0.66, "Ga112": 1.45, "C117": -0.36, "N124": -0.96, "H131": 0.52, "sum over the atoms from the gas": 0.18}, "gap_eV": {"r²SCAN+rVV10": 5.3, "HSE06-D3(BJ)": 5.99}, "dipole_e_Å": 0.53, "other_bonds_since_the_reactants": "O104–Ga112 parted"}, {"state": "the saddle", "is": "a saddle", "energy_eV": -0.08, "lengths_Å": {"Ga112–N124": 2.02, "H131–O105": 1.52, "H109–C117": 1.29, "N124–H131": 1.08, "O105–H109": 1.38, "Ga112–C117": 2.16}, "angles_deg": {"H131–N124–Ga112": 99, "C117–Ga112–N124": 108, "N124–H131–O105": 156, "H109–O105–H131": 86, "O105–H109–C117": 166, "Ga112–C117–H109": 73}, "imaginary_wavenumber_per_cm": 851, "bonded_neighbours_Å": {"O105": "Si82 1.59", "H109": "C117 1.29", "Ga112": "O98 1.80, C113 1.94, C117 2.16, N124 2.02", "C117": "H120 1.09, H118 1.10, H119 1.10, H109 1.29, Ga112 2.16", "N124": "H132 1.02, H131 1.08, N122 1.45, Ga112 2.02", "H131": "N124 1.08"}, "bader_charges_e": {"O105": -1.49, "H109": 0.4, "Ga112": 1.58, "C117": -0.54, "N124": -0.99, "H131": 0.58}, "gap_eV": {"r²SCAN+rVV10": 5.47, "HSE06-D3(BJ)": 6.18}, "dipole_e_Å": 0.89, "other_bonds_since_the_reactants": "O104–Ga112 parted"}, {"state": "the path's end", "is": "a minimum", "energy_eV": -0.83, "lengths_Å": {"Ga112–N124": 1.87, "H131–O105": 0.99, "H109–C117": 1.09, "N124–H131": 1.85, "O105–H109": 2.95, "Ga112–C117": 2.95}, "bonded_neighbours_Å": {"O105": "H131 0.99, Si82 1.61", "H109": "C117 1.09", "Ga112": "O98 1.80, N124 1.87, C113 1.93", "C117": "H120 1.09, H119 1.09, H109 1.09, H118 1.09", "N124": "H132 1.02, N122 1.43, Ga112 1.87", "H131": "O105 0.99"}, "bader_charges_e": {"O105": -1.52, "H109": -0.04, "Ga112": 1.53, "C117": -0.01, "N124": -0.97, "H131": 0.69}, "gap_eV": {"r²SCAN+rVV10": 4.95, "HSE06-D3(BJ)": 5.7}, "dipole_e_Å": 0.76, "other_bonds_since_the_reactants": "O104–Ga112 parted"}, {"state": "the surface after the step", "is": "a minimum", "lengths_Å": {"Ga112–N124": 1.86, "H131–O105": 0.98, "N124–H131": 1.86}, "bonded_neighbours_Å": {"O105": "H131 0.98, Si82 1.61", "Ga112": "O98 1.79, N124 1.86, C113 1.92", "N124": "H132 1.02, N122 1.43, Ga112 1.86", "H131": "O105 0.98"}, "bader_charges_e": {"O105": -1.52, "Ga112": 1.52, "N124": -0.97, "H131": 0.68}, "gap_eV": {"r²SCAN+rVV10": 4.78, "HSE06-D3(BJ)": 5.62}, "band_edges_from_the_vacuum_eV": {"r²SCAN+rVV10": {"highest_filled": -5.94, "lowest_empty": -1.17}, "HSE06-D3(BJ)": {"highest_filled": -6.61, "lowest_empty": -0.99}}, "dipole_e_Å": 0.77, "other_bonds_since_the_reactants": "O104–Ga112 parted"}, {"state": "the leaving gas", "is": "a molecule of CH₄", "lengths_Å": {"H109–C117": 1.09}, "bonded_neighbours_Å": {"H109": "C117 1.09", "C117": "H119 1.09, H109 1.09, H118 1.09, H120 1.09"}, "bader_charges_e": {"H109": -0.01, "C117": 0.06}, "homo_lumo_gap_eV": {"r²SCAN+rVV10": 9.67, "HSE06-D3(BJ)": 10.15}}]}, "structures": {"about": "Positions in Å of the reacting groups and the atoms that hold them, with the vacuum along +z. The slab is periodic in its plane, so two bonded atoms may be printed a cell apart. The minima and saddles are r²SCAN+rVV10's.", "the path's start": "Si82 3.42 2.76 12.77; O98 3.66 -1.47 13.87; O105 3.28 2.13 14.28; H109 4.13 1.95 14.69; Ga112 2.88 -1.77 15.57; C113 1.85 -3.44 15.56; C117 4.10 -1.02 16.90; H118 3.71 -1.11 17.92; H119 5.07 -1.52 16.87; H120 4.28 0.05 16.71; C121 -0.54 -0.81 15.95; N122 0.39 0.31 15.78; C123 0.81 0.87 17.06; N124 1.57 -0.17 15.07; H125 -1.46 -0.42 16.39; H126 -0.12 -1.59 16.59; H127 -0.78 -1.24 14.97; H128 1.30 0.11 17.68; H129 1.50 1.70 16.88; H130 -0.08 1.24 17.57; H131 2.17 0.66 14.92; H132 1.25 -0.39 14.13", "the saddle": "Si82 3.40 2.75 12.85; O98 3.52 -1.48 13.88; O105 3.19 2.10 14.29; H109 4.02 1.25 15.00; Ga112 3.34 -0.75 15.52; C113 3.44 -1.88 17.11; C117 4.90 0.72 15.77; H118 5.53 -0.17 15.62; H119 5.54 1.50 15.34; H120 4.80 0.94 16.83; C121 -0.13 -0.65 16.36; N122 0.50 0.57 15.86; C123 0.97 1.44 16.94; N124 1.64 0.22 15.03; H125 -1.02 -0.37 16.93; H126 0.55 -1.23 17.00; H127 -0.44 -1.27 15.51; H128 1.68 0.92 17.60; H129 1.46 2.31 16.50; H130 0.11 1.76 17.52; H131 2.07 1.13 14.65; H132 1.26 -0.25 14.21", "the path's end": "Si82 3.41 2.78 12.84; O98 3.57 -1.60 13.92; O105 3.30 2.22 14.34; H109 3.92 0.68 16.78; Ga112 2.77 -1.32 15.51; C113 3.14 -2.45 17.03; C117 4.94 0.46 16.44; H118 4.94 -0.05 15.47; H119 5.45 1.41 16.29; H120 5.46 -0.15 17.18; C121 -0.47 -0.65 16.03; N122 0.42 0.47 15.75; C123 0.81 1.19 16.96; N124 1.60 0.06 15.04; H125 -1.39 -0.28 16.48; H126 0.00 -1.38 16.71; H127 -0.73 -1.15 15.09; H128 1.35 0.53 17.66; H129 1.45 2.03 16.68; H130 -0.09 1.56 17.45; H131 2.67 1.50 14.57; H132 1.34 -0.08 14.07"}, "run_times": ["search for the lowest product with the learned potential PET-MAD and D3(BJ), 2 runs (125 to 132 atoms): 633 to 685 s each on 16 vCPUs (AMD EPYC).", "first guesses at the step's saddles with the learned potential PET-MAD and D3(BJ), 2 runs (125 to 132 atoms): 324 to 430 s each on 16 vCPUs (Intel Xeon).", "relaxations with a learned potential, and not DFT, 3 runs (120 to 132 atoms): 32 to 74 s each on one shared H100.", "checks of the proposed structures with the learned potential PET-MAD and D3(BJ), 3 runs (125 to 132 atoms): 61 to 291 s each on 8 vCPUs (AMD EPYC, Intel Xeon).", "search for the step's paths with the learned potential PET-MAD and D3(BJ) (132 atoms): 7,168 s on 16 vCPUs (AMD EPYC).", "searches for saddles and their ends with a learned potential, and not DFT, 3 runs (132 atoms): 27 to 132 s each on one shared H100.", "single points of a molecule or a capped cluster in HSE06-D3(BJ), ωB97M-V, r²SCAN+rVV10, in a triple-zeta basis, in PySCF, 3 runs (5 to 23 atoms): 13 to 221 s each on 8 vCPUs (AMD EPYC, Intel Xeon).", "single points of a molecule or a capped cluster in HSE06-D3(BJ), ωB97M-V, r²SCAN+rVV10, in a triple-zeta basis, in PySCF, 4 runs (30 to 35 atoms): 233 to 463 s each on 16 vCPUs (AMD EPYC, Intel Xeon)."]}